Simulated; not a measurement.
{"formula": "YMoFe11", "space_group": "Imm2", "property": "orbital make-up of the electronic states", "method": {"name": "r²SCAN, with Löwdin's projections of the states", "program": "our DFT code", "known_error": "In our tests on 61 crystals, our DFT code and VASP agreed within 0.05 eV on a centre and 1 point on a share nine times in ten, but another choice of orbitals often changes a share by 10 to 60% of itself, and typically moves a centre by 0.1 eV, or by 0.3 for an early metal's d and 0.7 for a metal's p."}, "notes": ["Our DFT code projects the states on free atoms' orbitals, made orthogonal by Löwdin's method, and our own script averages over energy, so counts and shares are approximate.", "A shell's centre is the mean energy of the middle 80% of its filled states, over all its element's atoms, and its marks are the means around their 10% and 90% points. Its count includes its share of the bonds, so a formally empty shell has one too.", "Energies are from the Fermi level, and states are counted down to −12 eV, or −17 for Y 4d and Mo 4d. A shell may have gaps between its marks, so its centre is a mean and needn't be a level. Weight in a distant band can pull a mark far out, and the centre too.", "Densities of states are of both spins, and are converged to about 5%, except beside narrow peaks and in dips. Those at the Fermi level are averaged over about 0.1 eV, so beside a steep edge they take in its tail.", "The rest of the states lies in shells that aren't named, such as most elements' outer s, or in no orbital, as between the atoms. Most metals' empty p shells aren't projected on, so their neighbours' counts and shares take in part of that weight.", "The d shell of Y is wide enough to take in part of the neighbours' states, so its weight in the filled states and at the Fermi level can be too high.", "The remaining notes are on the crystal's structure and ground state.", "r²SCAN puts the magnetic metals Cr, Fe and Co too low in energy beside many of their compounds, so one that has been made can seem unstable, most of all where that element is among its competing phases.", "r²SCAN can give a metal moments that are too large, or that the real one lacks, and can choose the wrong order."], "structure": {"cell": {"a": 4.806, "b": 8.468, "c": 8.549}, "sites": [["Y", "2a", 0, 0, 0], ["Mo", "2a", 0, 0, 0.3712], ["Fe", "2a", 0, 0, 0.6486], ["Fe", "2b", 0, 0.5, 0.2748], ["Fe", "2b", 0, 0.5, 0.7366], ["Fe", "4d", 0, 0.2889, 0.5094], ["Fe", "4d", 0, 0.3559, 0.0093], ["Fe", "8e", 0.2485, 0.2485, 0.7562]], "relaxed_in": "r²SCAN", "starting_structure": "a calculated one from the Materials Project"}, "values": {"filled_shells": {"Y 4d": {"electrons_per_atom": 2.4, "centre_eV": -2.3, "lower_mark_eV": -4.8, "upper_mark_eV": -0.5}, "Mo 4d": {"electrons_per_atom": 5.4, "centre_eV": -2.84, "lower_mark_eV": -4.7, "upper_mark_eV": -0.6}, "Fe 3d": {"electrons_per_atom": 6.7, "centre_eV": -2.49, "lower_mark_eV": -4.4, "upper_mark_eV": -0.8}}, "states_at_the_fermi_level_per_eV_per_atom": 0.65, "mean_states_per_eV_per_atom_in_ranges_from_the_fermi_level": {"−1.5 to 0 eV": 1.3, "−0.3 to 0 eV": 0.7, "0 to 0.3 eV": 0.65, "0 to 1.5 eV": 0.74}, "shares_at_the_fermi_level_percent": {"Fe 3d": 59, "Mo 4d": 18, "Y 4d": 5, "the rest": 18}, "states_at_the_fermi_level_per_eV_per_atom_of_its_element": {"Y 4d": 0.44, "Mo 4d": 1.51, "Fe 3d": 0.45}}, "ground_state": {"method": "r²SCAN", "program": "our DFT code", "energy_above_hull_meV_per_atom": 55, "magnetic_order": "ferrimagnetic"}, "notes_on_the_results": {"notes": ["Within 1.5 eV of the Fermi level the density of states, per eV and atom and averaged over about 0.1 eV, is highest (1.77) at −1.40 eV. Within 1.5 eV of the Fermi level it is lowest (0.46) at +0.40 eV."]}, "run_times": {"this_property": ["Our DFT code, r²SCAN single point with density of states (13 atoms, 9×9×9 k-mesh, 16×16×16 k-mesh for the density of states, spin-polarised): 7.5 min on 16 vCPUs (Intel Xeon)."]}}